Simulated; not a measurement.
{"formula": "Ca8AgN4", "space_group": "I4/m", "property": "plasma frequency and Fermi velocity", "method": {"name": "r²SCAN", "program": "The DFT code and BoltzTraP2 26.3.1", "known_error": "In our tests on 28 metals, its plasma frequencies missed the measured ones by 13% in the median and were mostly too high, most of all in the magnets Fe and FeSn, at 1.7 and 2.6 times the measured."}, "notes": ["BoltzTraP2 interpolated the bands from 294 irreducible k-points. The sums over the Fermi surface are at 300 K, without spin–orbit coupling. The plasma frequency is Drude's, unscreened. All electrons are taken to have one mean free path λ, which isn't calculated. Correlations that make electrons heavier are left out.", "These are the figures of the magnetic order that is given, and can change much with that order."], "caution": "Some of these results are doubtful; see the notes after them.", "values": {"plasma_frequency_eV": 1.72, "rms_fermi_velocity_1e5_m_per_s": 3.25, "resistivity_times_mean_free_path_1e-16_ohm_m2": 56.1, "lowest_plasma_frequency_eV": 0.69, "highest_plasma_frequency_eV": 2.81, "resistivity_times_mean_free_path_along_best_axis_1e-16_ohm_m2": 20.9, "resistivity_times_mean_free_path_along_worst_axis_1e-16_ohm_m2": 347, "spin_polarisation_of_current_percent": 14}, "structure": {"cell": {"a": 12.467, "c": 3.593}, "sites": [["Ag", "2a", 0, 0, 0], ["Ca", "8h", 0.0429, 0.3357, 0], ["Ca", "8h", 0.3046, 0.3476, 0], ["N", "8h", 0.1542, 0.6691, 0]], "relaxed_in": "r²SCAN", "starting_structure": "a calculated one from the Alexandria database"}, "ground_state": {"method": "r²SCAN", "program": "dft", "energy_above_hull_meV_per_atom": 71, "magnetic_order": "ferromagnetic", "kind_of_order_is_decided_in_this_method": false}, "notes_on_the_results": {"notes": ["The plasma frequency is 0.69 eV in the ab plane and 2.81 along c, with a root mean square of 1.72.", "The resistivity times λ is 347 × 10⁻¹⁶ Ω m² in the ab plane and 20.9 along c, with a harmonic mean of 56.1.", "The mean plasma frequency is 1.30 eV for the majority spin and 1.12 eV for the minority spin, which add in squares. In these sums the two spins have 0.14 and 0.09 states per eV and atom, with root-mean-square velocities of 3.14 and 3.41 × 10⁵ m/s. With one relaxation time, the current's spin polarisation is 14%, in favour of the majority spin.", "Its free electrons move almost only along one direction. Such a metal often opens a gap by a Peierls distortion, which needs a larger cell or less symmetry than the relaxation allows.", "The remaining notes are on the crystal's structure and ground state.", "The magnetic order is undecided, since no order with opposed spins was tried. DFT often gives a metal weak moments that the real one lacks, so this one's may not be real."]}, "run_times": {"this_property": ["r²SCAN single point with band energies, 5 runs (13 atoms, 324 k-points, spin-polarised): from 20 s (bands at 53 k-points) to 53 s (bands at 320 k-points) on 16 vCPUs, summing to 2.9 min.", "BoltzTraP2, band interpolation and Boltzmann transport, 3 runs (13 atoms, 6 bands): from 2 s (53 irreducible k-points) to 3 s (294 irreducible k-points) on 4 vCPUs (AMD EPYC), summing to 7 s.", "Together these used 47 vCPU-minutes."]}}